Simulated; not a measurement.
{"formula": "SrIr2Zn2", "space_group": "I4/mmm", "property": "electric field gradients and quadrupole couplings", "method": {"name": "r²SCAN", "program": "dft", "known_error": "These runs use's own PAW data, which differ from the ground state's."}, "notes": ["The gradients are for atoms at rest. Vzz is the tensor's principal value of largest size. A coupling is the size of eQVzz/h, for the isotope's tabulated quadrupole moment Q (Stone, IAEA, INDC(NDS)-0833, 2021).", "Spin–orbit coupling is left out, which can move the gradients at and beside Ir. In our tests it moved some heavy elements' by next to nothing, and Bi's in Bi₂Se₃ by over half."], "caution": "Some of these results are doubtful; see the notes after them.", "structure": {"cell": {"a": 4.342, "c": 10.143}, "sites": [["Sr", "2a", 0, 0, 0], ["Ir", "4e", 0, 0, 0.3815], ["Zn", "4d", 0, 0.5, 0.25]], "relaxed_in": "r²SCAN", "starting_structure": "a calculated one from the Open Quantum Materials Database"}, "values": {"sites": {"Sr": {"Vzz_1e21_V_per_m2": 3.79, "asymmetry": 0.0, "isotope": "87Sr", "quadrupole_coupling_size_MHz": 28.0, "highest_NQR_line_MHz": 4.66}, "Ir": {"Vzz_1e21_V_per_m2": 10.3, "asymmetry": 0.0, "Vzz_axis": "along c (towards a neighbouring Ir)", "isotope": "191Ir", "quadrupole_coupling_size_MHz": 204, "highest_NQR_line_MHz": 102}, "Zn": {"Vzz_1e21_V_per_m2": 1.34, "asymmetry": 0.0, "isotope": "67Zn", "quadrupole_coupling_size_MHz": 3.95, "highest_NQR_line_MHz": 1.18}}}, "ground_state": {"method": "r²SCAN", "program": "dft", "energy_above_hull_meV_per_atom": 67, "magnetic_order": "none"}, "notes_on_the_results": {"notes": ["By Löwdin's projections in the DFT code, Ir's d orbitals hold 8.34 electrons, and dxy + dx²−y² − (dxz + dyz)/2 − dz² is +0.37, with z along the axis of Vzz. These counts move charge from anions to cations, so they compare only between sites with like neighbours, and to about 0.03 electron. A positive imbalance makes Vzz more positive, but uneven p orbitals, which aren't counted, often outweigh it.", "The gradient at Ir is less sure than the known error says.", "At Sr and Zn, a coarser mesh of k-points may change the gradient by up to a quarter, or by 0.04 × 10²¹ V/m² where it is small."]}, "run_times": {"this_property": ["r²SCAN single point with electric field gradients (5 atoms, 4,096 k-points): 51 s on 4 vCPUs (Intel Xeon).", "r²SCAN single point with electric field gradients on a coarser k-mesh as a check (5 atoms, 2,025 k-points): 14 s on 4 vCPUs (Intel Xeon).", "r²SCAN single point (5 atoms, 972 k-points): 13 s on 4 vCPUs (AMD EPYC).", "Together these used 5.2 vCPU-minutes."]}}